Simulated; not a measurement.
{"series": "A molecule breaks one of a surface atom's bonds (the etchant: HCl; the proton's relay: none; the surface: β-Si₃N₄(0001) with 6.0 OH and 6.0 NH per nm²; the site: 1; the bond: to *NH (a back bond); the atom's bonds to the solid: 3)", "what_changes": "the atom's end groups", "about": "These values are gathered from the members' own records, and the series may have further members that aren't given here. A pair of members is compared in the methods that have both. The methods disagree on it if two put it in opposite orders, each by more than any stated margin, and it's otherwise too close to tell if one is within that margin. Signs are counted likewise. A percentage is null where the mean size is within the margin. Agreement between methods doesn't show that they're right.", "quantities": [{"quantity": "the adsorption energy, in eV", "methods_and_checks": ["Plane-wave PAW DFT on slabs in VASP 6.6.1, with no zero-point terms. A learned potential proposed the structures, r²SCAN+rVV10 converged them, and any other method is a single point on those. Where 17 saddles from the same search were set against experiments, mostly for small molecules on silicon and metals, r²SCAN+rVV10's energy from the gas was off by 0.38 eV on average (70% of their mean size), and too low in 16. Against seven measured activation energies of eliminations from silanes, halodisilanes and germanes in the gas, r²SCAN+rVV10 with zero-point terms was off by 0.18 eV on average (8%), and missed our mark on the changes between like reactions (0.28 eV off, or about 100% of their mean size). On those molecules ωB97M-V (7%) and CCSD(T) (5%) met our marks. The highest step of one atom's removal didn't predict the measured activation energies of eight whole etches of Si and SiO₂, and missed our mark. Three of those, all by halogens or their atoms, had a stage for which no path to a stable product was found, and the other five were off by 0.8 eV on average (about 80%). These checks, and any counts of repeated searches, are from calculations in our DFT code, another code. The quickest 26 of 28 steps that were searched afresh in both codes had the same sort of outcome, though in one a search found only a part of the path. Their r²SCAN+rVV10 barriers and other energies differed by a mean 0.018 eV (under 2%), and by at most 0.05 eV but for two reaction energies (0.13 and 0.28 eV), whose searches probably found different products. The other 2 weren't compared. RPBE has no dispersion term, so can put a state that dispersion binds, as it does a large adsorbed molecule, far too high. The methods' agreement is therefore also counted without it. A value “on a cluster” is a hybrid's on the slab, corrected to the named method on a cluster that is cut from it, and so isn't independent of that hybrid's."], "members": [{"note": "Its own record lists a doubt. The bond may stay as a dative one, so this is an addition across it. In its adsorbed complex a proton is shared or has passed to a base. ", "r²SCAN+rVV10": -0.56, "CCSD(T) on a cluster": -0.33, "HSE06-D3(BJ)": -0.52, "rev-vdW-DF2": -0.47, "RPBE": 0.02, "ωB97M-V on a cluster": -0.43}, {"note": "Its own record lists a doubt. The bond may stay as a dative one, so this is an addition across it.", "r²SCAN+rVV10": -0.38, "CCSD(T) on a cluster": -0.35, "HSE06-D3(BJ)": -0.36, "rev-vdW-DF2": -0.34, "RPBE": -0.04, "ωB97M-V on a cluster": -0.36}]}]}